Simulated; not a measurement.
{"formula": "LiAc2PuS5", "space_group": "Cmc2_1", "property": "electric field gradients and quadrupole couplings", "method": {"name": "r²SCAN", "program": "dft", "known_error": "In our tests on 74 crystals, none a known magnet or with a U, 83 quadrupole couplings lay typically 10% from the measured ones, but small ones can be far off, and in four salts with nearly degenerate d orbitals Fe's Mössbauer splittings were mostly 1.6 to 3 times too large."}, "notes": ["The gradients are for atoms at rest. Vzz is the tensor's principal value of largest size. A coupling is the size of eQVzz/h, for the isotope's tabulated quadrupole moment Q (Stone, IAEA, INDC(NDS)-0833, 2021). A site's number counts its element's sites in the structure's order.", "Spin–orbit coupling is left out, which can move the gradients at and beside Pu. In our tests it moved some heavy elements' by next to nothing, and Bi's in Bi₂Se₃ by over half.", "We haven't compared a gradient at Ac1 and Ac2 with measurement, so the known error doesn't cover it.", "The gradients are those of the magnetic state, whose order, uneven filling of the orbitals or slight distortion can give a site a gradient or an asymmetry that the structure's symmetry forbids. Where it makes a site's atoms differ, the largest is given. An NQR line leaves out the hyperfine field of that order, which would split it.", "The remaining notes are on the crystal's structure and ground state.", "A partly filled 5f shell has several states in r²SCAN, and a calculation can end in one that is up to 0.1 eV per atom above the lowest, with another gap and another ranking of the magnetic orders.", "r²SCAN puts the filled 5f levels of plutonium too high and the empty ones too low, so the real gap may be much wider than r²SCAN's.", "The ground state's band edges weren't searched for again with spin–orbit coupling, so its gap with that may be too wide. The ground state's two gaps alone don't show whether spin–orbit coupling has inverted the bands.", "With spin–orbit coupling a gap in r²SCAN is usually too narrow, unless the bands are inverted, so it needn't be nearer the real one than the gap without.", "r²SCAN can choose the wrong magnetic order, or give one to a crystal that really has none."], "caution": "The crystal's structure or ground state is in some doubt; see the notes after the results.", "values": {"sites": {"Li": {"Vzz_1e21_V_per_m2": 0.147, "asymmetry": 0.41, "Vzz_axis": "towards a neighbouring S", "isotope": "7Li", "quadrupole_coupling_size_MHz": 0.142, "highest_NQR_line_MHz": 0.073}, "Ac1": {"Vzz_1e21_V_per_m2": 13.5, "asymmetry": 0.41}, "Ac2": {"Vzz_1e21_V_per_m2": -17.3, "asymmetry": 0.52}, "Pu": {"Vzz_1e21_V_per_m2": null}, "S1": {"Vzz_1e21_V_per_m2": -3.08, "asymmetry": 0.03, "isotope": "33S", "quadrupole_coupling_size_MHz": 5.17, "highest_NQR_line_MHz": 2.59}, "S2": {"Vzz_1e21_V_per_m2": -2.98, "asymmetry": 0.46, "isotope": "33S", "quadrupole_coupling_size_MHz": 4.99, "highest_NQR_line_MHz": 2.58}, "S3": {"Vzz_1e21_V_per_m2": -1.74, "asymmetry": 0.23, "isotope": "33S", "quadrupole_coupling_size_MHz": 2.91, "highest_NQR_line_MHz": 1.47}, "S4": {"Vzz_1e21_V_per_m2": -2.46, "asymmetry": 0.32, "isotope": "33S", "quadrupole_coupling_size_MHz": 4.13, "highest_NQR_line_MHz": 2.1}, "S5": {"Vzz_1e21_V_per_m2": 3.05, "asymmetry": 0.45, "isotope": "33S", "quadrupole_coupling_size_MHz": 5.11, "highest_NQR_line_MHz": 2.64}}}, "structure": {"cell": {"a": 4.18, "b": 17.132, "c": 12.278}, "sites": [["Li", "4a", 0, 0.0138, 0], ["Ac", "4a", 0, 0.3773, 0.1805], ["Ac", "4a", 0, 0.3887, 0.7952], ["Pu", "4a", 0, 0.3039, 0.4792], ["S", "4a", 0, 0.0022, 0.1963], ["S", "4a", 0, 0.1382, 0.4808], ["S", "4a", 0, 0.1961, 0.1325], ["S", "4a", 0, 0.2088, 0.8254], ["S", "4a", 0, 0.4553, 0.4195]], "relaxed_in": "r²SCAN", "starting_structure": "a calculated one from the Alexandria database"}, "ground_state": {"method": "r²SCAN", "program": "dft", "energy_above_hull_meV_per_atom": 15, "magnetic_order": "antiferromagnetic"}, "notes_on_the_results": {"notes": ["In 10²¹ V/m², Vzz comes out as −11.1 (asymmetry 0.38) at Pu. That isn't given as a value, since the f shell may be partly filled, and this calculation can't be relied on for which of its orbitals are filled.", "The remaining notes are on the crystal's structure and ground state.", "The ground state's moments on plutonium are the spins alone, without the orbital moments that spin–orbit coupling brings. The real moments on plutonium, and their order, may be quite different, or they may vanish."]}, "run_times": {"this_property": ["r²SCAN single point with electric field gradients (36 atoms, 48 k-points, spin-polarised): 33 min on 16 vCPUs (Intel Xeon)."]}}